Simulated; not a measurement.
{"formula": "CaAg2SiTe4", "space_group": "I222", "property": "electric field gradients and quadrupole couplings", "method": {"name": "r²SCAN+rVV10", "program": "dft", "known_error": "In our tests on 74 crystals, 83 quadrupole couplings of various elements lay typically 10% from the measured ones, and within 25% four times in five, though small ones can be far off."}, "notes": ["The gradients are for atoms at rest. Vzz is the tensor's principal value of largest size. A coupling is the size of eQVzz/h, for the isotope's tabulated quadrupole moment Q (Stone, IAEA, INDC(NDS)-0833, 2021).", "Spin–orbit coupling is left out, which can move the gradients at and beside Te. In our tests it moved some heavy elements' by next to nothing, and Bi's in Bi₂Se₃ by over half.", "The remaining notes are on the crystal's structure and ground state.", "r²SCAN+rVV10 puts Cu's and Ag's filled d levels too high, so such a compound's gap is typically 0.6 to 1.1 eV too narrow, and can close."], "values": {"sites": {"Ag": {"Vzz_1e21_V_per_m2": -11.5, "asymmetry": 0.73}, "Ca": {"Vzz_1e21_V_per_m2": -1.93, "asymmetry": 0.0, "Vzz_axis": "along b", "isotope": "43Ca", "quadrupole_coupling_size_MHz": 1.9, "highest_NQR_line_MHz": 0.408}, "Si": {"Vzz_1e21_V_per_m2": 0.61, "asymmetry": 0.53}, "Te": {"Vzz_1e21_V_per_m2": 40.3, "asymmetry": 0.53}}}, "structure": {"cell": {"a": 7.522, "b": 7.887, "c": 7.908}, "sites": [["Ag", "4g", 0, 0.3125, 0], ["Ca", "2b", 0.5, 0, 0], ["Si", "2c", 0, 0, 0.5], ["Te", "8k", 0.1938, 0.1814, 0.3131]], "relaxed_in": "r²SCAN+rVV10", "starting_structure": "a calculated one from the Alexandria database"}, "ground_state": {"method": "r²SCAN+rVV10", "program": "dft", "energy_above_hull_meV_per_atom": 70, "magnetic_order": "none"}, "run_times": {"this_property": ["r²SCAN+rVV10 single point with electric field gradients (8 atoms, 192 k-points): 23 s on 4 vCPUs (AMD EPYC)."]}}